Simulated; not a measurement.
{"formula": "SrCaZrTiO6", "space_group": "F-43m", "property": "band gap under pressure", "method": {"name": "r²SCAN, from cells of slightly less and more volume with the shape and atoms relaxed, at 0 K", "program": "dft", "known_error": "In our tests of r²SCAN on nine mostly stiff crystals without moments, the gap's dE/d ln V was on average 1.0 eV from the measured one and its dE/dP 7 meV per GPa, though a soft crystal's error per GPa can be many times that."}, "notes": ["The remaining notes are on the crystal's structure and ground state.", "The gap in r²SCAN is typically 20 to 30% too narrow, by our tests."], "caution": "Some of these results are doubtful; see the notes after them.", "structure": {"cell": {"a": 8.005}, "sites": [["Sr", "4a", 0, 0, 0], ["Ca", "4b", 0.5, 0.5, 0.5], ["Zr", "4c", 0.25, 0.25, 0.25], ["Ti", "4d", 0.75, 0.75, 0.75], ["O", "24g", 0.5074, 0.25, 0.25]], "relaxed_in": "r²SCAN", "starting_structure": "a calculated one from the Materials Project"}, "values": {"gap_slope_with_pressure_meV_per_GPa": 15.2, "gap_slope_with_log_volume_eV": -2.73, "least_direct_gap_slope_with_log_volume_eV": -2.73, "hydrostatic_bulk_modulus_GPa": 179}, "ground_state": {"method": "r²SCAN", "program": "dft", "energy_above_hull_meV_per_atom": 86, "band_gap_eV": 2.94, "magnetic_order": "none"}, "notes_on_the_results": {"notes": ["With 2% less and more volume (steps of 0.02 in ln V), and the shape and atoms relaxed, the pressure changes by +3.74 and −3.43 GPa, which is a bulk modulus of 179 GPa.", "The r²SCAN gap changes by +54 meV when squeezed and by −55 meV when stretched, so dE/d ln V is −2.73 eV and dE/dP is 15.2 meV per GPa.", "The gap stays direct, so the least direct gap has nearly the same slope.", "A small strain leads to a lower energy, so the structure may be unstable, and these results are for it with its symmetry kept."]}, "run_times": {"this_property": ["r²SCAN relaxation in a fixed cell, 3 runs (10 atoms, 7×7×7 k-mesh): from 12 s (1 step) to 19 s (3 steps) on 4 vCPUs (Intel Xeon), summing to 48 s.", "r²SCAN single point with band energies, 3 runs (10 atoms, 4×4×4 k-mesh, bands at 22 k-points): 6 s each on 4 vCPUs (AMD EPYC), summing to 18 s.", "Together these used 4.4 vCPU-minutes."]}}